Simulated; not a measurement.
{"formula": "RhAuZn", "space_group": "P6_3/mmc", "property": "band gap", "method": {"name": "HSE06, without phonons or spin–orbit coupling, but for the values that name the coupling", "program": "dft", "known_error": "In our tests HSE06 closed several narrow gaps, of up to 0.3 eV, and an optical one of 0.75 eV. A zero can also be false where the real crystal has a lower symmetry."}, "values": {"band_gap_eV": 0.0, "band_gap_with_spin_orbit_eV": 0.0}, "structure": {"cell": {"a": 4.381, "c": 5.369}, "sites": [["Rh", "2c", "1/3", "2/3", 0.25], ["Au", "2a", 0, 0, 0], ["Zn", "2d", "1/3", "2/3", 0.75]], "relaxed_in": "r²SCAN", "starting_structure": "a calculated one from the Alexandria database"}, "ground_state": {"method": "r²SCAN", "program": "dft", "energy_above_hull_meV_per_atom": 91, "band_gap_eV": 0.0, "band_gap_with_spin_orbit_eV": 0.0, "magnetic_order": "none"}, "notes_on_the_results": {"notes": ["When HSE06 is made self-consistent with spin–orbit coupling, there is still no gap."]}, "run_times": {"this_property": ["HSE06 single point with band energies (6 atoms, 180 k-points, bands at 9 k-points): 24 s on 16 vCPUs (AMD EPYC).", "r²SCAN+SOC single point with band energies (6 atoms, 384 k-points, with a search for the band edges over many further k-points): 10 s on 16 vCPUs (AMD EPYC).", "HSE06+SOC single point with band energies (6 atoms, 180 k-points, bands at 2 k-points): 2.9 min on 16 vCPUs (AMD EPYC).", "Together these used 55 vCPU-minutes."]}}